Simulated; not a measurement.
{"formula": "AmBrCl", "space_group": "Pnma", "property": "electric field gradients and quadrupole couplings", "method": {"name": "r²SCAN+rVV10", "program": "dft", "known_error": "In our tests on 74 crystals, none a known magnet or with a U, 83 quadrupole couplings lay typically 10% from the measured ones, but small ones can be far off, and in four salts with nearly degenerate d orbitals Fe's Mössbauer splittings were mostly 1.6 to 3 times too large."}, "notes": ["The gradients are for atoms at rest. Vzz is the tensor's principal value of largest size. A coupling is the size of eQVzz/h, for the isotope's tabulated quadrupole moment Q (Stone, IAEA, INDC(NDS)-0833, 2021).", "Spin–orbit coupling is left out, which can move the gradients at and beside Am. In our tests it moved some heavy elements' by next to nothing, and Bi's in Bi₂Se₃ by over half.", "The gradients are those of the magnetic state, whose order, uneven filling of the orbitals or slight distortion can give a site a gradient or an asymmetry that the structure's symmetry forbids. Where it makes a site's atoms differ, the largest is given. An NQR line leaves out the hyperfine field of that order, which would split it.", "The remaining notes are on the crystal's structure and ground state.", "Nearly all the compounds of Am from which the hull is built are copies of like elements' compounds, so a missing competing phase is likelier than usual.", "In our tests against measurement, r²SCAN bound trivalent americium too weakly, by about 0.8 eV for each Am atom, and tetravalent by 0.4. So it can make americium divalent where it really isn't.", "r²SCAN puts the filled 5f levels of americium too high and the empty ones too low, so the real gap may be much wider than r²SCAN's, as it was by 1.5 to 2 eV in our tests of three dioxides.", "With spin–orbit coupling a gap in r²SCAN+rVV10 is usually too narrow, so it needn't be nearer the real one than the gap without.", "r²SCAN+rVV10 can choose the wrong magnetic order, or give one to a crystal that really has none."], "structure": {"cell": {"a": 7.726, "b": 4.479, "c": 9.019}, "sites": [["Am", "4c", 0.2332, 0.25, 0.1277], ["Br", "4c", 0.4714, 0.25, 0.8325], ["Cl", "4c", 0.3563, 0.25, 0.4347]], "relaxed_in": "r²SCAN+rVV10", "starting_structure": "a guess, made by putting other elements into another crystal's structure, with its cell estimated from like compounds, by learned potentials and a fit to DFT's volumes"}, "values": {"sites": {"Am": {"Vzz_1e21_V_per_m2": null}, "Br": {"Vzz_1e21_V_per_m2": -5.34, "asymmetry": 0.05, "isotope": "79Br", "quadrupole_coupling_size_MHz": 39.9, "highest_NQR_line_MHz": 19.9}, "Cl": {"Vzz_1e21_V_per_m2": 2.64, "asymmetry": 0.14, "Vzz_axis": "at 50° to its shortest bond (to Am)", "isotope": "35Cl", "quadrupole_coupling_size_MHz": 5.21, "highest_NQR_line_MHz": 2.61}}}, "ground_state": {"method": "r²SCAN+rVV10", "program": "dft", "energy_above_hull_meV_per_atom": 0, "magnetic_order": "ferromagnetic"}, "notes_on_the_results": {"notes": ["In 10²¹ V/m², Vzz comes out as −13.2 (asymmetry 0.79) at Am. That isn't given as a value, since the f shell may be partly filled, and this calculation can't be relied on for which of its orbitals are filled.", "Among the atoms of Cl, Vzz lies along 2 different directions.", "By Löwdin's projections, Cl's p orbital along the axis of Vzz holds 1.76 electrons, and the two across it 1.80 each on average. These counts move charge from anions to cations, so they compare only between sites with like neighbours, and to about 0.03 electron. In our tests an imbalance of under 0.2 electron followed the gradient poorly."]}, "run_times": {"this_property": ["r²SCAN+rVV10 single point with electric field gradients (12 atoms, 144 k-points, spin-polarised): 48 s on 16 vCPUs (Intel Xeon).", "r²SCAN+rVV10 single point (12 atoms, 144 k-points, spin-polarised): 43 s on 16 vCPUs (Intel Xeon).", "Together these used 24 vCPU-minutes."]}}